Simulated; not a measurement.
{"formula": "TlTaS3", "space_group": "Pnma", "property": "point defect", "of": {"defect": "Ta vacancy"}, "method": {"name": "HSE06 supercell at one k-point, with the atoms held where r²SCAN left them after a search in PBEsol, and corrected for its size", "program": "VASP 6.6.1, with our DFT code for the band gap and the permittivities, our DFT code for the step to the valence-band top, and pydefect 0.10.1 for the correction", "known_error": "This sort of defect wasn't checked systematically, but donors' levels deeper than 0.1 eV were 0.3 eV from measured ones on average, and anion vacancies' 0.5 eV. Any check of this hybrid's levels against measurement, here or in the notes, used r²SCAN's step from the supercell's highest filled level to the valence-band top. None was repeated with the hybrid's own step, which is used here. That step is calculated in our DFT code, and is taken to be the same in VASP."}, "notes": ["Charges from +1 to −5 were calculated, in a supercell of 60 atoms whose images lie 10.0 Å apart. There, at one mean-value k-point, away from Γ, VASP relaxed 70 defect structures with PBEsol, and then, with r²SCAN, the best at each charge that the defect held. A relaxation stops, often at its first step in the second functional, once it is predicted to gain under 4 meV more in the first or 8 meV in the second, and that gain is counted. One that runs out of steps may have up to 50 meV left. The size correction (after Kumagai and Oba) uses a static permittivity of 20 to over 200 by axis.", "At a charge of −3 or above, the vacancy's holes can bond the anions around it in many ways. So further starting structures brought those anions together, or moved one towards the empty site. The most promising new structures, if any, were also relaxed in r²SCAN, and count where it finds them clearly lower. A still lower one isn't ruled out."], "caution": "Some of these results are doubtful; see the notes after them.", "structure": {"cell": {"a": 9.34, "b": 3.519, "c": 14.456}, "sites": [["Tl", "4c", 0.0253, 0.25, 0.1726], ["Ta", "4c", 0.3389, 0.25, 0.9305], ["S", "4c", 0.2461, 0.25, 0.7875], ["S", "4c", 0.3082, 0.25, 0.5], ["S", "4c", 0.479, 0.25, 0.0982]], "relaxed_in": "r²SCAN", "starting_structure": "a measured one from the Crystallography Open Database"}, "values": {"host_band_gap_eV": 1.09, "stable_charges": [1, -1], "transition_levels": [{"charges": "+1/-1", "above_valence_band_eV": 0.52, "below_conduction_band_eV": 0.57}]}, "ground_state": {"method": "r²SCAN", "program": "our DFT code", "energy_above_hull_meV_per_atom": 0, "magnetic_order": "none"}, "notes_on_the_results": {"notes": ["VASP then ran HSE06 on seven of the defect's structures and on the perfect cell, with the atoms held. Those are the states that were stable in r²SCAN or might become so, and the hybrid hasn't tested any other charge. The valence-band top is the perfect cell's highest level, moved by HSE06's own step from its k-point to the true top, and the gap of 1.1 eV is HSE06's by our DFT code. These values leave out spin–orbit coupling, which hardly changes the ground state's gap. The step from the perfect cell's highest filled level to the valence-band top is 0.24 eV, by two HSE06 runs in our DFT code on r²SCAN's structures: the perfect supercell at its one k-point, and the crystal's own cell on a k-mesh. Having only one k-point shifts that level, usually downwards through the exact exchange, and counting the step from it cancels that error.", "A hybrid can put a charge's structures and spins in another order than r²SCAN does, and tends to favour bonds between anions. So any other one that r²SCAN had relaxed was to be repeated too, if by r²SCAN's differences of energy it would come within 0.2 eV of being stable in HSE06, or within 0.8 eV where it has more such bonds than r²SCAN's choice. None came so near.", "As the Fermi level rises through the gap, the defect's charge goes from +1 to −1. (+1/−1) lies 0.52 eV above the valence-band top and 0.57 eV below the conduction-band bottom. It takes more than one electron at once (negative U), and there the charge 0 lies 0.32 eV higher.", "Counting from the valence-band top, the study from r²SCAN's energies, in the same gap, has (+1/−1) at 0.45 eV; (−1/−5) unsettled at 1.07 eV.", "At a charge of −1, one S atom nearby moves 1.9 Å, into the empty site, and then has 2 S at 2.09 Å. At a charge of +1, one S atom nearby moves 2.9 Å, into the empty site, and then has 3 S at 2.04 to 2.21 Å.", "At a charge of +1 it has in effect become S on Ta's site beside a vacancy of S. No barrier to that change was calculated, so a plain vacancy may persist, with other levels. Only the nearest neighbours are listed, so longer bonds may be left out.", "The remaining notes are on the crystal's structure and ground state.", "Without spin–orbit coupling, a narrow gap in r²SCAN of a compound of Sb, Te, Hg or Tl can be too wide as well as too narrow."]}, "run_times": {"this_property": ["Our DFT code, r²SCAN single point (20 atoms, 20 k-points): 9 s on 4 vCPUs (AMD EPYC).", "Our DFT code, r²SCAN single point (20 atoms, 84 k-points): 19 s on 4 vCPUs (AMD EPYC).", "Our DFT code, HSE06 single point with band energies (20 atoms, 32 k-points, bands at 3 k-points): 2.1 min on 32 vCPUs (AMD EPYC).", "Our DFT code, HSE06 single point (20 atoms, 32 k-points): 93 s on 32 vCPUs (AMD EPYC).", "Our DFT code, r²SCAN single point with band energies (20 atoms, 48 k-points, bands at 4 k-points): 17 s on 4 vCPUs (AMD EPYC).", "Our DFT code, r²SCAN DFPT Γ-point phonons, permittivity and Born charges with their ground state (20 atoms, 84 k-points, 384-point k-mesh for the density and further k-points of its own for the field's response): 4.6 min on 16 vCPUs (AMD EPYC).", "Our DFT code, r²SCAN DFPT Γ-point phonons with their ground state (20 atoms, 330 k-points): 4.2 min on 16 vCPUs (AMD EPYC).", "pydefect, finite-size charge corrections, 89 runs: 2 to 10 s each on 4 vCPUs, summing to 5.0 min.", "Our DFT code, HSE06 single point of the perfect supercell for the step to the valence-band top (60 atoms, 1 k-point): 46 s on 16 vCPUs (Intel Xeon).", "Our DFT code, HSE06 single point with band edges for the step to the valence-band top (20 atoms, 42 k-points): 75 s on 16 vCPUs (Intel Xeon).", "Its runs, timed or not, include those on the perfect crystal, and the semilocal search for the defect's structures."]}}